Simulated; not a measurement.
{"formula": "Rb5PSe4F2", "space_group": "Amm2", "property": "effective masses", "method": {"name": "r²SCAN+rVV10 without spin–orbit coupling or phonons, as the bare bands' conductivity masses, averaged over each edge's carriers at 300 K", "program": "The DFT code and BoltzTraP2 26.3.1", "known_error": "We have no test on bands as narrow as its holes', whose masses depend strongly on the functional, and whose real carriers often hop as small polarons, while in our tests the electrons' masses of 12 semiconductors were 8% off HSE06's."}, "notes": ["A carrier's mass is the harmonic mean over directions.", "The distance to the next band is the least at one k-point, among the states within 0.1 eV of the edge.", "Values are capped at 50 mₑ. A heavier mass is only rough, and the interpolation's noise can make it far too light.", "Coordinates of k are in the reciprocal axes of the conventional cell.", "The remaining notes are on the crystal's structure and ground state.", "The gap in r²SCAN+rVV10 is typically 20 to 30% too narrow, by our tests."], "structure": {"cell": {"a": 8.61, "b": 12.197, "c": 7.489}, "sites": [["Rb", "2a", 0, 0, 0], ["Rb", "8f", 0.2197, 0.2082, 0.3689], ["P", "2b", 0.5, 0, 0.8724], ["Se", "4c", 0.2901, 0, 0.7003], ["Se", "4e", 0.5, 0.1435, 0.0509], ["F", "4d", 0, 0.2085, 0.1058]], "relaxed_in": "r²SCAN+rVV10", "starting_structure": "a calculated one from the Alexandria database"}, "values": {"electron_mass_mₑ": 0.93, "electron_masses_by_direction_mₑ": {"along a": 0.56, "along b": 1.1, "along c": 2.0}, "electron_density_of_states_mass_mₑ": 1.0, "effective_density_of_conduction_states_at_300_K_per_cm3": 2.6e+19, "conduction_bottom_at": "zone-boundary point k = (0, 1, 0)", "distance_to_the_next_conduction_band_eV": 1.33, "hole_mass_mₑ": 4.8, "hole_masses_by_direction_mₑ": {"along b": 2.1, "along c": 6.8, "along a": "over 50"}, "hole_density_of_states_mass_mₑ": 6.1, "effective_density_of_valence_states_at_300_K_per_cm3": 3.7e+20, "valence_top_at": "zone-boundary point k = (0.5, 1, 0)", "distance_to_the_next_valence_band_eV": 0.1}, "ground_state": {"method": "r²SCAN+rVV10", "program": "dft", "energy_above_hull_meV_per_atom": 84, "magnetic_order": "none"}, "notes_on_the_results": {"notes": ["The valence band comes within 0.02 eV of its top at the zone-boundary point k = (0, 1, 0) too.", "Holes, whose edge lies at the zone-boundary point k = (0.5, 1, 0): 2.12 mₑ along b, 6.83 along c and 160 along a, with a harmonic mean of 4.81. Their band comes within 0.02 eV of that edge at the zone-boundary point k = (0, 1, 0), where the gap counts as direct. Their density-of-states mass, with all bands and valleys, is 6.06 mₑ. At the edge's own wavevector, the next band lies 0.30 eV lower. Among the states within 0.1 eV of the edge, that vertical distance falls to about 0.10 eV."]}, "run_times": {"this_property": ["r²SCAN+rVV10 single point with band energies, 5 runs (12 atoms, 36 k-points): from 15 s (bands at 34 k-points) to 61 s (bands at 320 k-points) on 16 vCPUs (Intel Xeon), summing to 3.5 min.", "BoltzTraP2, band interpolation and Boltzmann transport (12 atoms, 4 bands, 421 irreducible k-points): 3 s on 4 vCPUs (AMD EPYC).", "Together these used 57 vCPU-minutes."]}}